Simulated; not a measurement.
{"formula": "Eu(SCN)2", "space_group": "C2/c", "property": "effective masses", "method": {"name": "r²SCAN without spin–orbit coupling or phonons, as the bare bands' conductivity masses, averaged over each edge's carriers at 300 K", "program": "The DFT code and BoltzTraP2 26.3.1", "known_error": "We have no test on magnets or on bands as narrow as its holes', whose masses depend strongly on the functional, and whose real carriers often hop as small polarons."}, "notes": ["A carrier's mass is the harmonic mean over directions.", "The distance to the next band is the least at one k-point, among the states within 0.1 eV of the edge.", "A density-of-states mass is that of one band with both spins which would hold as many carriers.", "Spin–orbit coupling on its heavy atoms can change the masses markedly.", "The moments are held in their order, which a real crystal may have lost at 300 K. Another order, even of nearly the same energy, can halve or double a heavy mass.", "Values are capped at 50 mₑ. A heavier mass is only rough, and the interpolation's noise can make it far too light.", "r²SCAN puts europium's filled 4f states too high, so the holes here may be theirs where a real crystal's aren't.", "Coordinates of k are in the reciprocal axes of the conventional cell.", "The remaining notes are on the crystal's structure and ground state.", "r²SCAN can make the volume of a compound of divalent Eu 5% too small.", "r²SCAN puts europium's filled 4f states too high, so the real gap may be much wider than r²SCAN's.", "r²SCAN can choose the wrong magnetic order, or give one to a crystal that really has none."], "caution": "Some of these results are doubtful; see the notes after them.", "values": {"electron_mass_mₑ": 2.0, "electron_masses_by_direction_mₑ": {"along b": 1.2, "at 9° from the normal to the bc plane": 2.1, "at 9° from c": 4.7}, "electron_density_of_states_mass_mₑ": 4.9, "effective_density_of_conduction_states_at_300_K_per_cm3": 2.7e+20, "conduction_bottom_at": "near k = (0, 0.5, 0)", "distance_to_the_next_conduction_band_of_its_spin_eV": 0.02, "distance_to_the_conduction_bottom_of_the_other_spin_eV": 0.25, "hole_mass_mₑ": "over 50", "hole_masses_by_direction_mₑ": {"along c": 36, "along b": "over 50", "along a": "over 50"}, "hole_density_of_states_mass_mₑ": 18, "effective_density_of_valence_states_at_300_K_per_cm3": 1.9e+21, "valence_top_at": "zone-boundary point k = (1, 0, 0)", "distance_to_the_next_valence_band_of_its_spin_eV": 0.0, "distance_to_the_valence_top_of_the_other_spin_eV": 2.99}, "structure": {"cell": {"a": 9.819, "b": 6.549, "c": 8.029, "beta": 90.67}, "sites": [["Eu", "4e", 0, 0.0933, 0.25], ["C", "8f", 0.1178, 0.361, 0.8963], ["N", "8f", 0.0579, 0.2183, 0.9477], ["S", "8f", 0.2021, 0.4467, 0.3228]], "relaxed_in": "r²SCAN", "starting_structure": "a measured one from the Crystallography Open Database"}, "ground_state": {"method": "r²SCAN", "program": "dft", "energy_above_hull_meV_per_atom": 199, "magnetic_order": "ferromagnetic"}, "notes_on_the_results": {"notes": ["Holes, whose edge lies at the zone-boundary point k = (1, 0, 0): 35.7 mₑ along c, 88 along b and 130 along a, with a harmonic mean of 64. Their density-of-states mass, that of one band with both spins which would hold as many carriers as all their valleys do, is 17.7 mₑ. At the edge's own wavevector, the next band of its spin lies 0.02 eV lower. Among the states within 0.1 eV of the edge, that vertical distance falls to zero. The other spin's edge lies about 2.99 eV lower.", "The gap of these bands, 0.97 eV, is well under HSE06's, 2.91, so their edges may be other states than the real ones, or have other shapes."]}, "run_times": {"this_property": ["r²SCAN single point with band energies, 7 runs (14 atoms, 192 k-points, spin-polarised): from 12 s (bands at 1 k-point) to 55 s (bands at 320 k-points) on 16 vCPUs (AMD EPYC), summing to 3.6 min.", "BoltzTraP2, band interpolation and Boltzmann transport (14 atoms, 19 bands, 666 irreducible k-points): 36 s on 4 vCPUs (AMD EPYC).", "Together these used 59 vCPU-minutes."]}}